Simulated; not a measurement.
{"formula": "Sn7GeO16", "space_group": "Immm", "property": "Seebeck coefficient against doping and temperature", "of": {"carriers": "holes"}, "method": {"name": "Boltzmann equation at a constant relaxation time, on HSE06's bands with spin–orbit coupling, as our own script fitted them to its levels and r²SCAN's", "program": "The DFT code and BoltzTraP2 26.3.1"}, "notes": ["BoltzTraP2 interpolated the bands from 88 k-points that symmetry leaves distinct, and misses further points near the edges by about 1 meV.", "Each mass is that of one parabolic band with as many holes and the same conductivity or Seebeck coefficient.", "The values without an axis are for grains of all orientations side by side.", "While one sign of carrier conducts, the coefficient depends on how the relaxation time changes with energy, and not on its length. The second set of values has scattering in proportion to the density of states, which in doped crystals missed measurements by more, nearly always falling short, and sometimes had the wrong sign.", "The highest power factor is sought among the dopings of 10¹⁷ to 10²¹ per cm³ that give the coefficient the carriers' own sign, and leave the Fermi level within 0.5 eV of the gap.", "Doping only moves the Fermi level in the static crystal's bands, which is crude at 10²¹ per cm³. Phonon drag and polarons are left out, and whether the crystal can be so doped or so heated isn't calculated.", "The remaining notes are on the crystal's structure and ground state.", "The gap of an oxide of Zn, Cd, In or tetravalent Sn in r²SCAN is often half the real one."], "caution": "Some of these results are doubtful; see the notes after them.", "values": {"net_doping_per_cm3": [1e+18, 1e+19, 1e+20, 1e+21], "seebeck_coefficient_microvolt_per_K": {"300 K": [546, 349, 165, 48], "600 K": [638, 440, 247, 82], "900 K": [688, 490, 294, 112]}, "seebeck_coefficient_with_scattering_by_density_of_states_microvolt_per_K": {"300 K": [488, 293, 116, 12], "600 K": [577, 380, 188, 28], "900 K": [628, 430, 234, 54]}, "seebeck_coefficient_by_axis_microvolt_per_K": {"a": {"300 K": [546, 349, 165, 47], "600 K": [638, 440, 247, 84], "900 K": [690, 492, 296, 116]}, "b": {"300 K": [546, 349, 164, 46], "600 K": [636, 439, 245, 80], "900 K": [687, 489, 293, 113]}, "c": {"300 K": [545, 348, 166, 51], "600 K": [640, 442, 250, 81], "900 K": [687, 489, 292, 104]}}, "conductivity_over_relaxation_time_1e18_per_ohm_m_s": {"300 K": [0.018, 0.18, 1.7, 13], "600 K": [0.015, 0.15, 1.5, 11], "900 K": [0.012, 0.12, 1.2, 9.1]}, "conductivity_over_relaxation_time_by_axis_1e18_per_ohm_m_s": {"a": {"300 K": [0.02, 0.2, 1.9, 14], "600 K": [0.017, 0.17, 1.6, 12], "900 K": [0.014, 0.14, 1.3, 10]}, "b": {"300 K": [0.019, 0.19, 1.8, 14], "600 K": [0.016, 0.16, 1.6, 12], "900 K": [0.013, 0.13, 1.3, 9.6]}, "c": {"300 K": [0.014, 0.14, 1.4, 11], "600 K": [0.013, 0.12, 1.2, 9.6], "900 K": [0.01, 0.1, 0.98, 7.5]}}, "fermi_level_below_the_valence_band_top_eV": {"300 K": [-0.1, -0.04, 0.04, 0.2], "600 K": [-0.26, -0.14, -0.01, 0.18], "900 K": [-0.45, -0.27, -0.08, 0.14]}, "conductivity_mass_in_electron_masses": {"300 K": [1.6, 1.6, 1.7, 2.1], "600 K": [1.8, 1.8, 1.9, 2.5], "900 K": [2.3, 2.3, 2.4, 3.1]}, "seebeck_mass_in_electron_masses": {"300 K": [1.5, 1.5, 1.5, 1.6], "600 K": [1.5, 1.5, 1.5, 1.4], "900 K": [1.5, 1.5, 1.5, 1.4]}, "highest_power_factor_over_relaxation_time_1e10_W_per_m_K2_s": {"300 K": 4.7, "600 K": 11, "900 K": 14}, "doping_at_that_power_factor_per_cm3": {"300 K": 1e+20, "600 K": 3e+20, "900 K": 4e+20}, "seebeck_coefficient_at_that_power_factor_microvolt_per_K": {"300 K": 139, "600 K": 159, "900 K": 178}, "gap_of_these_bands_eV": 2.84}, "structure": {"cell": {"a": 6.671, "b": 6.682, "c": 12.634}, "sites": [["Sn", "2a", 0, 0, 0], ["Sn", "4i", 0, 0, 0.2544], ["Sn", "4j", 0.5, 0, 0.1233], ["Sn", "4j", 0.5, 0, 0.3765], ["Ge", "2c", 0.5, 0.5, 0], ["O", "4e", 0.3035, 0, 0], ["O", "4f", 0.2051, 0.5, 0], ["O", "8l", 0, 0.1872, 0.3849], ["O", "8l", 0, 0.1944, 0.1268], ["O", "8m", 0.3064, 0, 0.2491]], "relaxed_in": "r²SCAN", "starting_structure": "an ordered model of a disordered alloy, made by putting other elements into a structure from the Materials Project or the Crystallography Open Database and relaxing it with the learned potential PET-OMat"}, "ground_state": {"method": "r²SCAN", "program": "dft", "energy_above_hull_meV_per_atom": 20, "magnetic_order": "none"}, "notes_on_the_results": {"notes": ["The bands are r²SCAN's, corrected by a fit to HSE06's own levels at 36 k-points. Near the edges the fit misses a point that is left out of it by about 6 meV, on average.", "The bands have a gap of 2.84 eV, against a gap of 1.75 eV in r²SCAN with spin–orbit coupling.", "Within 0.3 eV of their top, the valence bands have maxima at Γ (one valley)."], "on_the_method": {"known_error": "In our only tests with gaps over 1 eV in r²SCAN, on three oxides and TiCoSb, whose gaps reach 2.2 eV, it fell short of all 14 measured coefficients, typically by a third."}}, "run_times": {"this_property": ["r²SCAN+SOC single point with band energies, 5 runs (24 atoms, 32 k-points): from 14 s (bands at 6 k-points) to 26 s (bands at 45 k-points) on 16 vCPUs (AMD EPYC), summing to 1.8 min.", "Gaussian-process model of a hybrid's correction to the bands, 3 runs: 1 to 2 s each on 4 vCPUs (AMD EPYC), summing to 5 s.", "HSE06+SOC single point with band energies, 4 runs (24 atoms, 16 k-points, light settings): from 76 s (bands at 6 k-points) to 2.0 min (bands at 9 k-points) on 32 vCPUs (AMD EPYC), summing to 6.5 min.", "BoltzTraP2, band interpolation and Boltzmann transport (24 atoms, 14 bands, 88 irreducible k-points): 8 s on 4 vCPUs (AMD EPYC).", "BoltzTraP2, band interpolation and search for valleys (24 atoms, 14 bands, 88 irreducible k-points): 4 s on 4 vCPUs (AMD EPYC).", "Together these used 4.0 vCPU-hours."]}}